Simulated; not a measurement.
{"formula": "SrSn", "space_group": "Cmcm", "property": "phonon-limited electrical resistivity", "method": {"name": "Harmonic phonons and their coupling to the electrons by linear response in PBEsol, with spin–orbit coupling, and then the Boltzmann equation, whose result our own script scales to the converged plasma energy", "program": "dft", "known_error": "In our tests on 16 heavy metals it gave 0.6 to 1.3 times the measured resistivities, and typically 0.85 times."}, "notes": ["The mesh of phonons stands for a supercell 12 Å wide. The electrons' smearing of 0.4 eV, with which the phonons were calculated, can hide a weak charge-density wave. For the sums over the Fermi surface, the phonons and their coupling were interpolated onto a much denser mesh.", "The resistivity that is given without an axis is the inverse of the conductivity's mean over directions, the mean free path is a mean too, and the plasma energy a root mean square.", "In our tests on 19 superconductors, which were without spin–orbit coupling, λ in PBEsol missed the value inferred from experiment by a factor of 1.4 on average.", "It's in PBEsol since the DFT code's linear response in r²SCAN doesn't take spin–orbit coupling."], "caution": "Some of these results are doubtful; see the notes after them.", "values": {"resistivity_300K_microohm_cm": 44, "resistivity_by_axis_300K_microohm_cm": {"a": 41, "b": 87, "c": 31}, "resistivity_rise_300K_percent_per_K": 0.34, "resistivity_77K_microohm_cm": 9.1, "resistivity_of_8nm_wire_along_best_of_three_axes_300K_microohm_cm": null, "current_weighted_mean_free_path_300K_nm": 8.2, "drude_lifetime_300K_fs": 15, "electronic_thermal_conductivity_by_wiedemann_franz_300K_W_per_m_K": 16, "plasma_energy_eV": 2.8, "plasma_energy_by_axis_eV": {"a": 2.8, "b": 1.9, "c": 3.4}, "root_mean_square_fermi_speed_1e6_m_per_s": 0.47, "states_of_both_spins_at_fermi_level_per_eV_per_atom": 0.45, "electron_phonon_coupling_lambda": 0.26, "transport_electron_phonon_coupling": 0.27, "phonon_energy_below_which_half_of_the_transport_coupling_lies_meV": 11, "phonon_energy_below_which_half_of_the_resistivity_at_77K_lies_meV": 9.8}, "structure": {"cell": {"a": 5.095, "b": 12.083, "c": 4.533}, "sites": [["Sr", "4c", 0, 0.135, 0.25], ["Sn", "4c", 0, 0.4212, 0.25]], "relaxed_in": "r²SCAN", "starting_structure": "a measured one from the Crystallography Open Database"}, "ground_state": {"method": "r²SCAN", "program": "dft", "energy_above_hull_meV_per_atom": 0, "magnetic_order": "none"}, "notes_on_the_results": {"notes": ["The values aren't for the structure given, but for the one to which it relaxes again in PBEsol without spin–orbit coupling, where its volume is 3.6% smaller.", "In μΩ cm, the resistivity is 1207 times the transport coupling, λ_tr, over the square of the plasma energy in eV, times 0.98 for how fully 300 K excites the phonons, and times 1.05 for the rest: the current favours the states that scatter least, and the bands change within kT of the Fermi level. The rise with temperature and the value at 77 K are by Ziman's formula, which at 77 K lay 10 to 80% above the full Boltzmann equation in our tests.", "A square wire 8 nm wide along c, the best of three directions at right angles, would have 50.1 μΩ cm, if its walls scatter every electron diffusely. That isn't converged, so it isn't among the values.", "The mean free path isn't scaled to the converged plasma energy, and its convergence with the mesh for the Fermi surface wasn't checked. With an eighth of the points on the mesh for the Fermi surface, the resistivity comes out within 1%, and changes by up to 3% along single directions, and the wire's differs by 38%. The density of states on the mesh for the Fermi surface is 3% below the converged one, so λ is probably about as much too low. The figure that is given for the states at the Fermi level is the converged one, and not the mesh's. The phonons' own mesh wasn't refined. The phonons were calculated directly at none of the wavevectors that would double the primitive cell, so an instability there could be missed."]}, "run_times": {"this_property": ["PBEsol single point (4 atoms, 75 k-points): 5 s on 4 vCPUs (AMD EPYC).", "PBEsol relaxation (4 atoms, 256 k-points, 6 steps): 11 s on 4 vCPUs (AMD EPYC).", "PBEsol relaxation (4 atoms, 1,600 k-points, 6 steps): 20 s on 16 vCPUs (AMD EPYC).", "PBEsol+SOC DFPT electron–phonon coupling with its ground state, Boltzmann resistivity and Eliashberg equations (4 atoms, 405 k-points, 15-point q-mesh, 7,680-point fine k- and q-mesh): 24 min on 60 vCPUs (AMD EPYC).", "Together these used 24 vCPU-hours."]}}